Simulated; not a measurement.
{"formula": "C34H22N2S6", "space_group": "P-1", "property": "effective masses", "method": {"name": "r²SCAN+rVV10 without spin–orbit coupling or phonons, as the bare bands' conductivity masses, averaged over each edge's carriers at 300 K", "program": "The DFT code and BoltzTraP2 26.3.1", "known_error": "We have no test on crystals of molecules, whose masses depend strongly on the functional, and whose real carriers often hop as small polarons."}, "notes": ["A carrier's mass is the harmonic mean over directions.", "The distance to the next band is the least at one k-point, among the states within 0.1 eV of the edge.", "Values are capped at 50 mₑ. A heavier mass is only rough, and the interpolation's noise can make it far too light.", "Coordinates of k are in the reciprocal axes of the conventional cell."], "caution": "Some of these results are doubtful; see the notes after them.", "values": {"electron_mass_mₑ": 1.8, "electron_masses_by_direction_mₑ": {"along a": 0.62, "at 15° from c": "over 50", "at 4° from the normal to the ac plane": "over 50"}, "electron_density_of_states_mass_mₑ": 5.2, "effective_density_of_conduction_states_at_300_K_per_cm3": 3e+20, "conduction_bottom_at": "zone-boundary point k = (0, 0.5, 0)", "distance_to_the_next_conduction_band_eV": 1.84, "hole_mass_mₑ": 2.5, "hole_masses_by_direction_mₑ": {"at 11° from a": 1.2, "at 18° from [1−10]": 2.7, "normal to the ab plane": "over 50"}, "hole_density_of_states_mass_mₑ": 2.9, "effective_density_of_valence_states_at_300_K_per_cm3": 1.3e+20, "valence_top_at": "zone-boundary point k = (0.5, 0, 0.5)", "distance_to_the_next_valence_band_eV": 0.17}, "structure": {"cell": {"a": 7.054, "b": 9.353, "c": 11.448, "alpha": 67.94, "beta": 74.75, "gamma": 77.1}, "sites": [["C", "2i", 0.0393, 0.4874, 0.3314], ["C", "2i", 0.0393, 0.9938, 0.3736], ["C", "2i", 0.0517, 0.0811, 0.7847], ["C", "2i", 0.0635, 0.5178, 0.4412], ["C", "2i", 0.0784, 0.9877, 0.2474], ["C", "2i", 0.1143, 0.6509, 0.011], ["C", "2i", 0.1272, 0.0684, 0.5351], ["C", "2i", 0.167, 0.0614, 0.409], ["C", "2i", 0.2117, 0.1424, 0.6963], ["C", "2i", 0.2101, 0.5095, 0.1063], ["C", "2i", 0.2484, 0.0475, 0.1591], ["C", "2i", 0.2535, 0.1378, 0.5696], ["C", "2i", 0.3309, 0.5986, 0.2478], ["C", "2i", 0.3344, 0.1222, 0.3182], ["C", "2i", 0.3724, 0.1116, 0.1937], ["C", "2i", 0.4189, 0.1988, 0.4766], ["C", "2i", 0.4583, 0.1908, 0.3553], ["H", "2i", 0.0447, 0.3258, 0.9524], ["H", "2i", 0.0212, 0.086, 0.8813], ["H", "2i", 0.1354, 0.6297, 0.9206], ["H", "2i", 0.1411, 0.4066, 0.129], ["H", "2i", 0.1818, 0.754, 0.9912], ["H", "2i", 0.2803, 0.0407, 0.063], ["H", "2i", 0.3092, 0.1952, 0.7226], ["H", "2i", 0.368, 0.4839, 0.0695], ["H", "2i", 0.4121, 0.7645, 0.7143], ["H", "2i", 0.5017, 0.157, 0.1248], ["H", "2i", 0.5166, 0.2501, 0.5039], ["N", "2i", 0.1933, 0.5321, 0.2285], ["S", "2i", 0.1473, 0.5887, 0.6728], ["S", "2i", 0.2762, 0.6033, 0.4046], ["S", "2i", 0.4721, 0.3353, 0.8572]], "relaxed_in": "r²SCAN+rVV10", "starting_structure": "a measured one from the Crystallography Open Database"}, "ground_state": {"method": "r²SCAN+rVV10", "program": "dft", "energy_above_hull_meV_per_atom": 147, "magnetic_order": "none"}, "notes_on_the_results": {"notes": ["Electrons, whose edge lies at the zone-boundary point k = (0, 0.5, 0): 0.62 mₑ along a, 76 at 15° from c and 350 at 4° from the normal to the ac plane, with a harmonic mean of 1.84. Their density-of-states mass, with all bands and valleys, is 5.19 mₑ. At the edge's own wavevector, the next band lies 1.91 eV higher. Among the states within 0.1 eV of the edge, that vertical distance falls to about 1.84 eV.", "Holes, whose edge lies at the zone-boundary point k = (0.5, 0, 0.5): 1.23 mₑ at 11° from a, 2.68 at 18° from [1−10] and 64 normal to the ab plane, with a harmonic mean of 2.49. Their density-of-states mass, with all bands and valleys, is 2.94 mₑ. At the edge's own wavevector, the next band lies 0.30 eV lower. Among the states within 0.1 eV of the edge, that vertical distance falls to about 0.17 eV.", "HSE06 puts the conduction bottom at Γ, so the electrons' masses may differ from these.", "The gap of these bands, 0.54 eV, is well under HSE06's with spin–orbit coupling, 0.92, so their edges may be other states than the real ones, or have other shapes.", "The remaining notes are on the crystal's structure and ground state.", "Its volume ends 5% smaller than in the measured structure from which it began. The calculation leaves out thermal and zero-point expansion.", "In our tests on crystals of molecules, so narrow a gap in r²SCAN+rVV10 was typically 25 to 40% narrower than HSE06's, which may itself be too narrow."]}, "run_times": {"this_property": ["r²SCAN+rVV10 single point with band energies, 6 runs (64 atoms, 45 k-points): from 10 s (bands at 1 k-point) to 1.7 min (bands at 320 k-points) on 16 vCPUs, summing to 4.6 min.", "BoltzTraP2, band interpolation and Boltzmann transport (64 atoms, 3 bands, 568 irreducible k-points): 4 s on 4 vCPUs (AMD EPYC).", "Together these used 74 vCPU-minutes."]}}